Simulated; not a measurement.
{"formula": "Ba2Pd4GaAs3", "space_group": "P-4m2", "property": "optical response and colour of a metal", "method": {"name": "r²SCAN", "program": "dft", "known_error": "In our tests on 21 metals, its reflectance near 633 nm missed the measured one by 4 percentage points in the median, but by 19 to 28 in copper, TiN and AuAl₂, and in an earlier test by 38 in VN."}, "notes": ["The spectrum is that of independent particles, without local fields or spin–orbit coupling. The free electrons' damping isn't calculated, but taken as 0.1 eV. The transitions between bands are smeared by 0.1 eV, and their lifetimes, which would smooth peaks and dips, are left out.", "A reflectance is a flat surface's at normal incidence, and the colour is that of its mirror reflection in daylight. They and ε are means over polarisations. The film is free-standing and has that mean ε, and the sunlight is AM1.5G. The sphere is far smaller than the wavelength, and a value for a range is a mean over photon energy. The dip is the lowest clear local minimum from 390 to 750 nm, and its place is only rough.", "The lowest plasmon is taken as the first energy at which ε₁ rises through zero with an ε₂ under 2, or under 5 if that zero is sharp. The strongest peak of energy loss can lie far higher. Over 8 eV ε₁ often grazes zero, so the plasmon can be many eV wide, and another zero could have counted. Its energy hasn't been tested against measurement."], "structure": {"cell": {"a": 4.517, "c": 10.326}, "sites": [["Ba", "2g", 0, 0.5, 0.2489], ["Pd", "1a", 0, 0, 0], ["Pd", "1b", 0.5, 0.5, 0], ["Pd", "2g", 0, 0.5, 0.621], ["Ga", "1c", 0.5, 0.5, 0.5], ["As", "1d", 0, 0, 0.5], ["As", "2g", 0, 0.5, 0.8768]], "relaxed_in": "r²SCAN", "starting_structure": "a calculated one from the Alexandria database"}, "values": {"unscreened_plasma_energy_of_free_electrons_eV": 3.89, "least_unscreened_plasma_energy_over_polarisations_eV": 2.33, "polarisation_of_plasmon_and_onset": "across c", "lowest_plasmon_eV": 12.46, "interband_onset_eV": null, "reflectance_percent": {"450 nm": 25, "550 nm": 55, "633 nm": 56, "650 nm": 56}, "permittivity_at_633_nm": {"ε1": -4.8, "ε2": 11}, "dip_in_reflectance": {"wavelength_nm": 460, "reflectance_percent": 25}, "interband_ε2": {"0.5 eV": 73, "0.75 eV": 41, "1 eV": 22, "1.25 eV": 18, "1.5 eV": 17, "2 eV": 10, "3 eV": 5.9, "5 eV": 6.5}, "plasmonic_quality_−ε1/ε2_at_633_nm": 0.44, "colour_CIELAB": {"L*": 77, "a*": -3, "b*": 32, "C*": 32}, "sunlight_absorbed_by_an_opaque_piece_percent": 43, "daylight_through_a_10_nm_film_percent": 48, "width_of_hyperbolic_range_eV": 0.0, "absorption_of_a_small_sphere_in_water_um2_per_um3": {"400 to 700 nm": 29, "700 to 1350 nm": 7.5}, "mean_interband_ε2_from_800_to_2500_nm": 31}, "ground_state": {"method": "r²SCAN", "program": "dft", "energy_above_hull_meV_per_atom": 74, "magnetic_order": "none"}, "notes_on_the_results": {"notes": ["The free electrons' plasma energy is 3.89 eV (4.5 across c and 2.3 along c). The plasmon is given for light polarised across c, where the crystal conducts best. That polarisation's ε₁ first rises through zero at 2.58 eV, but with an ε₂ of 5.7 that is too damped to count as a plasmon. The lowest zero that is sharp, or has little loss, is the plasmon at 12.46 eV. By axis, the lowest plasmons are: none under 8 eV (a zero at 2.58 eV is too damped) across c and 2.54 eV along c.", "Up to 8 eV, the mean ε₂ of the transitions between bands has local peaks of 8.0 at 3.4 eV and 6.4 at 7.6 eV. For light polarised across c, the ε₂ of the transitions between bands is already over 1 at 0.3 eV, the lowest energy that is looked at, so no onset is given. A clear window, in which it stays under 1 just above the plasmon, is looked for only where the plasmon lies under 5 eV.", "At 633 nm, by axis, ε is −3.1 + 12i across c and −8.1 + 8.3i along c. Depending on the polarisation, it reflects 51% across c and 65% along c, a contrast of 14 points.", "Between 0.5 and 5 eV, a small sphere of it in water absorbs with its most prominent peak at 2.37 eV, where its cross-section for each volume is 52 μm² per μm³ and ε is −2.6 + 2.9i. The sphere's plasmon needs ε₁ near −3.5 and a small ε₂.", "From 7.49 eV to 7.58 eV, ε₁ is negative for one polarisation and positive for another. But to count as hyperbolic it has to be larger in size than ε₂ in both, and no such range is 0.05 eV wide. Within that stretch it comes nearest at 7.57 eV, where ε is −0.13 + 6.0i across c and 0.15 + 7.1i along c."]}, "run_times": {"this_property": ["r²SCAN single point with independent-particle optics (10 atoms, 294 k-points, 147-point k-mesh for the optics, 169 bands, k·p interpolation between the k-points): 1.8 min on 4 vCPUs (AMD EPYC)."]}}